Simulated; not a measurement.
{"formula": "Pd2In2O7", "space_group": "Fd-3m", "property": "band gap", "method": {"name": "HSE06, without phonons or spin–orbit coupling, but for the values that name the coupling", "program": "dft", "known_error": "We have no test on such crystals, and in our tests on nine compounds of Pd, Pt or Ir without moments, none an oxide, fluoride or chloride, HSE06 missed the measured gap by 0.3 eV on average, either way."}, "notes": ["If this gap lies between the filled and the empty d levels of Pd, excitations within that shell can absorb light far below it."], "values": {"band_gap_eV": 3.33, "gap_type": "direct", "valence_top_at": "Γ", "conduction_bottom_at": "Γ", "least_direct_gap_eV": 3.33, "band_gap_with_spin_orbit_eV": 3.29}, "structure": {"origin_choice": 2, "cell": {"a": 9.943}, "sites": [["Pd", "16c", 0, 0, 0], ["In", "16d", 0.5, 0.5, 0.5], ["O", "8b", 0.375, 0.375, 0.375], ["O", "48f", 0.3413, 0.125, 0.125]], "relaxed_in": "r²SCAN", "starting_structure": "a calculated one from the Alexandria database"}, "ground_state": {"method": "r²SCAN", "program": "dft", "energy_above_hull_meV_per_atom": 0, "band_gap_eV": 2.12, "magnetic_order": "none"}, "notes_on_the_results": {"notes": ["The gap with spin–orbit coupling is HSE06's, less the 0.04 eV that the coupling takes from the gap in r²SCAN on this structure."]}, "run_times": {"this_property": ["HSE06 single point (22 atoms, 4×4×4 k-mesh): 22 s on 16 vCPUs (AMD EPYC).", "r²SCAN+SOC single point with band energies (22 atoms, 4×4×4 k-mesh, with a search for the band edges over many further k-points): 17 s on 16 vCPUs (AMD EPYC).", "Together these used 10 vCPU-minutes.", "Of these, the runs added for a study of the band edges with spin–orbit coupling (methods run: r²SCAN+SOC) used 4.5 vCPU-minutes.", "A calculation may also rest on runs that weren't added for it."]}}